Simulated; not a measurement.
{"formula": "ZrPtAl2", "space_group": "Cmcm", "property": "plasma frequency and Fermi velocity", "method": {"name": "r²SCAN", "program": "The DFT code and BoltzTraP2 26.3.1", "known_error": "In our tests on 28 metals, its plasma frequencies missed the measured ones by 13% in the median and were mostly too high, most of all in the magnets Fe and FeSn, at 1.7 and 2.6 times the measured."}, "notes": ["BoltzTraP2 interpolated the bands from 684 irreducible k-points. The sums over the Fermi surface are at 300 K, without spin–orbit coupling. The plasma frequency is Drude's, unscreened. All electrons are taken to have one mean free path λ, which isn't calculated. Correlations that make electrons heavier are left out."], "structure": {"cell": {"a": 4.212, "b": 9.878, "c": 6.575}, "sites": [["Zr", "4c", 0, 0.0721, 0.25], ["Pt", "4c", 0, 0.7913, 0.25], ["Al", "8f", 0, 0.3666, 0.0497]], "relaxed_in": "r²SCAN", "starting_structure": "a calculated one from the Open Quantum Materials Database"}, "values": {"plasma_frequency_eV": 4.04, "rms_fermi_velocity_1e5_m_per_s": 5.65, "resistivity_times_mean_free_path_1e-16_ohm_m2": 18.4, "lowest_plasma_frequency_eV": 3.79, "highest_plasma_frequency_eV": 4.31, "resistivity_times_mean_free_path_along_best_axis_1e-16_ohm_m2": 16.3, "resistivity_times_mean_free_path_along_worst_axis_1e-16_ohm_m2": 19.9}, "ground_state": {"method": "r²SCAN", "program": "dft", "energy_above_hull_meV_per_atom": 30, "magnetic_order": "none"}, "notes_on_the_results": {"notes": ["The plasma frequency is 4.31 eV along b, 4.01 along a and 3.79 along c, with a root mean square of 4.04. On their own k-mesh, these sums have 0.33 states per eV and atom at the Fermi level.", "The resistivity times λ is 16.3 × 10⁻¹⁶ Ω m² along b, 19.7 along a and 19.9 along c, with a harmonic mean of 18.4."]}, "run_times": {"this_property": ["r²SCAN single point with band energies (8 atoms, 320 k-points, bands at 108 k-points): 15 s on 4 vCPUs (AMD EPYC).", "r²SCAN single point with band energies, 4 runs (8 atoms, 320 k-points): from 8 s (bands at 261 k-points) to 11 s (bands at 320 k-points) on 16 vCPUs (AMD EPYC), summing to 40 s.", "BoltzTraP2, band interpolation and Boltzmann transport, 3 runs (8 atoms, 4 bands): from 6 s (108 irreducible k-points) to 8 s (684 irreducible k-points) on 4 vCPUs (AMD EPYC), summing to 20 s.", "Together these used 13 vCPU-minutes."]}}